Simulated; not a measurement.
{"series": "Guests making the same hops into vacancies of amorphous W₂C, in which only the guest changes", "guest": "Ge", "host": "amorphous W₂C", "what": "One Ge atom on a site of W, hopping into a vacancy of that site's element beside it. A real glass needn't diffuse by vacancies, which can close up, above all when it's warm.", "method": "Plane-wave PAW DFT in our DFT code, in neutral cells at the host's own lattice, with a Gaussian smearing of 0.1 eV and no vibrational terms. r²SCAN relaxed the atoms to about 0.025 eV/Å, and ran climbing-image elastic bands to 0.06, at the one k-point (¼, ¼, ¼) and without the program's default test that a top has only one unstable direction. Its energies are single points with a search for lower electronic states, on a shifted 2×2×2 mesh, with a smooth cutoff centred on 510 eV, and are extrapolated to no smearing. PBEsol and RPBE have the same structures, scaled to the host's volume in that functional, with no relaxation or search of their own, so a very low barrier can come out negative. They start from r²SCAN's state, or for a foreign guest from V to Ni afresh, with a moment on it.", "search": "The learned potential PET-MAD-S 1.6 tried 24 random vacancies, each with up to three of its nearest like atoms. 24 stayed open at both ends of a hop with a barrier, and each took its easiest such hop. r²SCAN ran 12 of them for the host's own atom, and these are among those that it confirmed. So they aren't a fair sample of all its sites, and probably favour that atom over a guest. A guest starts from that atom's band. The potential also relaxed three bowed paths for it, and r²SCAN ran the lowest that went another way, if that was about as low. Other neighbours' hops, and the vacancy's way back round the guest, weren't tried.", "definitions": "The substitution energy is that of exchanging a host atom for the guest, with both elements as reservoirs. It and the binding count from any lower state to which the host relaxed once its atom was put back (host_settled_by_eV). A vacancy's formation energy is against its own element too. The binding is positive where the guest makes the vacancy cheaper to form. The barrier is the path's top over its start. The activation over the host's own atom is the guest's barrier, less that atom's on the same hop and less the binding. An element's reference is its crystal, relaxed in each functional: diamond-type Ge; body-centred cubic W. A rate is (kT/h) exp(−barrier/kT), with that prefactor assumed, for a guest that is already at the start. It ignores the hop back, and so is no rate of diffusion. Neighbours lie within 0.45 Å of the sum of the two covalent radii. Charges and volumes are Bader's, and are null where the program warned of unstable basins at or beside the guest, and for Be, whose charges proved erratic. Moments are Hirshfeld's, and in a host that is otherwise no magnet a small one on the cell alone may be an artefact. atoms_near lists those within 3.6 Å of the guest, by their x, y and z from it in Å. band is at the one k-point, and gives each image's distance of the guest from its start in Å, and its energy in eV. Of the other bands, an unfinished one was usually stopped as too high, so its top is no saddle, and one to no well ends under 0.05 eV below its top. band's_warnings are the program's own codes. estimated_change_at_a_relaxed_volume_eV comes from the pressures and the bulk modulus, and isn't included in any value.", "lab_check": "This sort of host hasn't been checked. In metallic glasses, changes between guests in the main method's mean activation over the host's own atom missed those in measured activation energies of diffusion by 105% of their size.", "known_errors": "Sites differ, and one guest's barriers in one host scatter by a median 60% of their mean. A missed path leaves a barrier too high. Twice as many bowed paths from another seed moved 48 barriers by a mean of 0.000 eV (0.0% of their mean size). Going from the one k-point to the mesh moved 1309 barriers of voids and vacancies by a mean of 0.05 eV (5% of their mean size), and a 3×3×3 mesh then moved 16 voids' barriers by a mean of 0.02 eV (1% of their mean size). VASP's r²SCAN, on the same structures, differed from 23 barriers by a mean of 0.005 eV (0.5% of their mean size). The test of a top's order left 13 voids' barriers unchanged, 12 of them in metallic glasses. Three more, in trial cells of nitrides, gave no comparison, as the repeat found a lower start. No larger cell was tried.", "the_host": {"cells": "3 periodic cells with no surface, chosen from four or five for a low energy and no strong Bragg peak, though so small a cell can be partly ordered or demixed. Learned potentials quenched them from the melt (NEP89, under 1 GPa, at about 200 and 800 K/ps). The learned PET-MAD-S 1.6 annealed each briefly and kept whichever of 510 or more local disturbances, swaps of unlike atoms among them, lowered it, and r²SCAN relaxed it to about zero stress. Such a glass can still settle further, and a deposited film can be more porous, less pure or crystalline.", "atoms_in_a_cell": {"C": 36, "W": 72}, "in_r²SCAN_without_spin": {"density_g_cm3": 16.52, "one_cell's_rough_bulk_modulus_GPa": 310, "states_at_the_Fermi_level_per_eV_and_atom": 0.44, "mean_Bader_charges_e": {"C": -1.6, "W": 0.8}}}, "over_the_hops": {"on_W_sites": {"substitution_energy_eV": {"count": 4, "mean": {"r²SCAN": 1.08, "PBEsol": 1.02, "RPBE": 1.03}, "r²SCAN's_range": [0.33, 1.66], "r²SCAN's_standard_error": 0.31, "methods'_agreement_beyond_0.05_eV": {"on_each_member's_sign": {"agree": 4, "disagree": 0}, "on_each_pair's_order": {"agree": 6, "disagree": 0}}}, "binding_to_the_vacancy_eV": {"count": 2, "mean": {"r²SCAN": -0.67, "PBEsol": -0.52, "RPBE": -0.62}, "r²SCAN's_range": [-1.38, 0.04], "r²SCAN's_standard_error": 0.71, "methods'_agreement_beyond_0.05_eV": {"on_each_member's_sign": {"agree": 1, "disagree": 0, "too_close_to_tell": 1}, "on_each_pair's_order": {"agree": 1, "disagree": 0}}}, "barrier_eV": {"count": 2, "mean": {"r²SCAN": 0.59, "PBEsol": 0.53, "RPBE": 0.52}, "r²SCAN's_range": [0.18, 1.0], "r²SCAN's_standard_error": 0.41, "methods'_agreement_beyond_0.05_eV": {"on_each_member's_sign": {"agree": 2, "disagree": 0}, "on_each_pair's_order": {"agree": 1, "disagree": 0}}}, "activation_over_the_host's_own_atom_eV": {"count": 2, "mean": {"r²SCAN": 0.09, "PBEsol": -0.05, "RPBE": 0.03}, "r²SCAN's_range": [-1.18, 1.36], "r²SCAN's_standard_error": 1.27, "methods'_agreement_beyond_0.05_eV": {"on_each_member's_sign": {"agree": 2, "disagree": 0}, "on_each_pair's_order": {"agree": 1, "disagree": 0}}}}}, "hops": [{"hop": 1, "cell": 2, "between_sites_of": "W", "left_the_site": "With no vacancy beside it, the guest slid 1.4 Å off the site.", "doubts": ["At the start, the guest lies over 1 Å from its place in the hop of the host's own atom."], "barrier_eV": {"r²SCAN": 0.18, "PBEsol": 0.2, "RPBE": 0.15}, "end_over_start_eV": {"r²SCAN": 0.09, "PBEsol": 0.1, "RPBE": 0.06}, "substitution_energy_eV": {"r²SCAN": 1.49, "PBEsol": 1.5, "RPBE": 1.34}, "binding_to_the_vacancy_eV": {"r²SCAN": 0.04, "PBEsol": 0.21, "RPBE": -0.04}, "activation_over_the_host's_own_atom_eV": {"r²SCAN": -1.18, "PBEsol": -1.26, "RPBE": -1.07}, "barrier_of_the_host's_own_atom_eV": {"r²SCAN": 1.32, "PBEsol": 1.24, "RPBE": 1.26}, "vacancy's_formation_energy_with_no_guest_eV": {"r²SCAN": 1.78, "PBEsol": 2.27, "RPBE": 1.76}, "log10_of_the_hop's_rate_per_s": {"100 °C": {"r²SCAN": 10.5, "PBEsol": 10.2, "RPBE": 10.9, "spread": 0.7}, "400 °C": {"r²SCAN": 11.8, "PBEsol": 11.7, "RPBE": 12.0, "spread": 0.3}}, "in_r²SCAN": {"with_no_vacancy": {"distance_from_the_site_Å": 1.4, "neighbours": {"W": {"count": 7, "shortest_Å": 2.56, "mean_Å": 2.85}}, "charge_e": -0.01, "volume_Å³": 16.2, "moment_μB": 0.0}, "at_the_start": {"neighbours": {"C": {"count": 1, "shortest_Å": 2.05, "mean_Å": 2.05}, "W": {"count": 7, "shortest_Å": 2.66, "mean_Å": 2.88}}, "charge_e": 0.38, "volume_Å³": 15.1, "moment_μB": 0.0, "atoms_near": "C -1.29 -1.55 -0.37; C 1.72 -1.30 -1.49; W 0.54 -2.60 -0.09; W 0.53 2.44 -0.92; C -1.42 1.90 -1.24; W 0.38 -0.66 2.62; W 1.41 1.71 1.65; C 2.31 -0.16 1.61; W 2.95 0.32 -0.45; C -0.49 1.51 2.65; W -1.65 -2.00 1.68; W 1.53 0.56 -2.81; W -3.32 -1.21 -0.46"}, "at_the_top": {"neighbours": {"C": {"count": 2, "shortest_Å": 2.05, "mean_Å": 2.09}, "W": {"count": 5, "shortest_Å": 2.65, "mean_Å": 2.9}}, "charge_e": 0.55, "volume_Å³": 15.9, "moment_μB": 0.0, "atoms_near": "C -0.05 1.53 -1.36; C 0.00 -2.03 -0.67; W -0.30 -2.20 1.45; W -2.01 -1.61 -0.82; C 0.82 1.33 2.29; W -1.96 0.85 -2.02; W 1.66 -0.73 2.39; W 1.91 2.28 -1.19; C -1.33 2.84 1.16; W 1.86 -2.83 -0.47; W 2.77 1.57 1.31; W -2.95 -0.63 1.87; W -0.74 -0.20 3.49"}, "moving_most_across_the_top": "the guest", "at_the_end": {"neighbours": {"C": {"count": 1, "shortest_Å": 2.15, "mean_Å": 2.15}, "W": {"count": 6, "shortest_Å": 2.6, "mean_Å": 2.83}}, "charge_e": 0.14, "volume_Å³": 16.1, "moment_μB": 0.0}, "jump_Å": 2.31, "neighbours_left_behind": 7, "other_atoms_that_moved_over_1_Å": [], "band": [[0.0, 0.0], [0.2, 0.02], [0.4, 0.03], [0.7, 0.03], [0.9, 0.04], [1.1, 0.04], [1.4, 0.05], [1.5, 0.05], [1.9, -0.01], [2.1, -0.08], [2.3, -0.12]], "other_bands'_tops_eV": ["0.11"], "moved_with_spin": false, "rise_in_the_cell's_pressure_from_start_to_top_GPa": 0.09, "estimated_change_at_a_relaxed_volume_eV": {"barrier": 0.0}}}, {"hop": 2, "cell": 2, "between_sites_of": "W", "barrier_eV": {"r²SCAN": 1.0, "PBEsol": 0.86, "RPBE": 0.89}, "end_over_start_eV": {"r²SCAN": -0.18, "PBEsol": -0.12, "RPBE": -0.08}, "substitution_energy_eV": {"r²SCAN": 0.33, "PBEsol": 0.29, "RPBE": 0.36}, "binding_to_the_vacancy_eV": {"r²SCAN": -1.38, "PBEsol": -1.24, "RPBE": -1.21}, "activation_over_the_host's_own_atom_eV": {"r²SCAN": 1.36, "PBEsol": 1.15, "RPBE": 1.13}, "barrier_of_the_host's_own_atom_eV": {"r²SCAN": 1.02, "PBEsol": 0.95, "RPBE": 0.97}, "vacancy's_formation_energy_with_no_guest_eV": {"r²SCAN": -0.14, "PBEsol": 0.26, "RPBE": -0.09}, "log10_of_the_hop's_rate_per_s": {"100 °C": {"r²SCAN": -0.6, "PBEsol": 1.3, "RPBE": 0.9, "spread": 1.9}, "400 °C": {"r²SCAN": 5.7, "PBEsol": 6.7, "RPBE": 6.5, "spread": 1.0}}, "in_r²SCAN": {"with_no_vacancy": {"distance_from_the_site_Å": 0.6, "neighbours": {"W": {"count": 9, "shortest_Å": 2.51, "mean_Å": 2.69}}, "charge_e": -0.44, "volume_Å³": 14.2, "moment_μB": 0.0}, "at_the_start": {"neighbours": {"C": {"count": 1, "shortest_Å": 2.23, "mean_Å": 2.23}, "W": {"count": 8, "shortest_Å": 2.52, "mean_Å": 2.76}}, "charge_e": -0.16, "volume_Å³": 14.8, "moment_μB": 0.0, "atoms_near": "C 2.22 0.06 0.15; W 0.96 -0.88 2.16; W -0.50 2.31 -1.07; W 1.77 0.38 -1.92; W -1.14 1.52 1.92; W -1.14 -0.68 -2.35; C -2.30 -1.37 -0.54; C 0.80 -1.50 -2.26; W -2.77 0.64 -0.38; W 1.77 2.19 0.63; C -0.43 -2.41 1.54; W -2.33 -1.42 1.61; C -0.11 3.06 1.01; W -1.11 -3.14 -0.36"}, "at_the_top": {"neighbours": {"C": {"count": 2, "shortest_Å": 2.08, "mean_Å": 2.16}, "W": {"count": 4, "shortest_Å": 2.54, "mean_Å": 2.64}}, "charge_e": 0.48, "volume_Å³": 14.2, "moment_μB": 0.0, "atoms_near": "C 0.36 -0.24 -2.04; C 1.77 1.30 0.46; W 0.38 0.61 2.44; C -0.82 -1.21 2.10; W -1.49 -2.11 0.11; W 1.28 1.65 -1.60; C -2.65 -0.17 -0.25; W -1.63 0.64 -2.19; W -2.69 -0.23 1.87; W 2.23 -1.18 -2.31; W 0.75 -2.73 1.94; W -0.57 -2.10 -2.67"}, "moving_most_across_the_top": "the guest", "at_the_end": {"neighbours": {"C": {"count": 2, "shortest_Å": 2.1, "mean_Å": 2.18}, "W": {"count": 8, "shortest_Å": 2.68, "mean_Å": 2.82}}, "charge_e": 0.15, "volume_Å³": 14.4, "moment_μB": 0.0}, "jump_Å": 2.6, "neighbours_left_behind": 6, "other_atoms_that_moved_over_1_Å": [], "band": [[0.0, 0.0], [0.3, 0.18], [0.6, 0.47], [1.0, 0.84], [1.4, 0.93], [1.8, 0.73], [2.2, 0.22], [2.6, -0.2], [2.6, -0.24]], "moved_with_spin": false, "rise_in_the_cell's_pressure_from_start_to_top_GPa": -0.14, "estimated_change_at_a_relaxed_volume_eV": {"barrier": 0.0}}}, {"hop": 3, "cell": 3, "between_sites_of": "W", "no_barrier": "The guest hardly rests at its start, as its path rises by under 0.05 eV, on the band or in the single points.", "no_binding": "The guest's places with and without the vacancy are 1.6 Å apart, so the difference between two sites might count as binding.", "substitution_energy_eV": {"r²SCAN": 0.84, "PBEsol": 0.66, "RPBE": 0.8}, "barrier_of_the_host's_own_atom_eV": {"r²SCAN": 0.36, "PBEsol": 0.34, "RPBE": 0.36}, "vacancy's_formation_energy_with_no_guest_eV": {"r²SCAN": 1.84, "PBEsol": 2.07, "RPBE": 1.82}, "in_r²SCAN": {"with_no_vacancy": {"distance_from_the_site_Å": 0.1, "neighbours": {"C": {"count": 2, "shortest_Å": 2.19, "mean_Å": 2.23}, "W": {"count": 8, "shortest_Å": 2.5, "mean_Å": 2.84}}, "charge_e": 0.12, "volume_Å³": 14.5, "moment_μB": 0.0}, "at_the_start": {"neighbours": {"W": {"count": 8, "shortest_Å": 2.76, "mean_Å": 3.01}}, "charge_e": -0.03, "volume_Å³": 18.7, "moment_μB": 0.0, "atoms_near": "W -2.07 -1.66 0.75; C -1.64 2.21 0.32; W 2.35 -0.94 1.16; C 2.29 1.18 1.18; W -0.11 -0.84 2.74; W -1.88 1.12 2.05; C 1.81 -2.39 -0.34; W 2.73 1.11 -0.83; C 0.02 -0.57 -3.09; W -3.01 0.81 -0.57; W -1.07 -2.07 -2.17; W 0.06 -3.22 0.44; C -2.77 -1.24 -1.15; W -1.21 1.18 -3.04"}}}, {"hop": 4, "cell": 3, "between_sites_of": "W", "no_barrier": "From both sites the guest relaxed to within 1 Å of one place, so it makes no hop between them.", "no_binding": "The guest's places with and without the vacancy are 2.7 Å apart, so the difference between two sites would count as binding.", "doubts": ["At the start, the guest lies over 1 Å from its place in the hop of the host's own atom."], "substitution_energy_eV": {"r²SCAN": 1.66, "PBEsol": 1.62, "RPBE": 1.62}, "barrier_of_the_host's_own_atom_eV": {"r²SCAN": 0.66, "PBEsol": 0.6, "RPBE": 0.65}, "vacancy's_formation_energy_with_no_guest_eV": {"r²SCAN": 0.94, "PBEsol": 1.28, "RPBE": 0.91}, "in_r²SCAN": {"with_no_vacancy": {"distance_from_the_site_Å": 0.4, "neighbours": {"C": {"count": 1, "shortest_Å": 2.33, "mean_Å": 2.33}, "W": {"count": 9, "shortest_Å": 2.55, "mean_Å": 2.85}}, "charge_e": 0.12, "volume_Å³": 13.8, "moment_μB": 0.0}, "at_the_start": {"neighbours": {"C": {"count": 2, "shortest_Å": 2.02, "mean_Å": 2.05}, "W": {"count": 6, "shortest_Å": 2.53, "mean_Å": 2.82}}, "charge_e": 0.41, "volume_Å³": 14.3, "moment_μB": 0.0, "atoms_near": "C 0.98 -1.60 0.75; C -0.76 0.12 -1.94; W -0.74 1.80 1.62; W 1.89 1.80 0.17; W -1.98 -1.43 -1.09; W 1.42 -0.23 2.44; W -0.83 -2.58 1.50; W 0.66 1.54 -2.68; C 1.31 1.89 2.20; C 2.49 1.09 -1.69; W 1.13 -3.01 -0.83; C -0.98 -3.16 -0.54; W -0.04 -1.48 -3.08; W -2.10 1.84 -2.01"}}}], "run_times": ["r²SCAN relaxations and elastic bands in our DFT code, for a hop into a vacancy, 4 runs (107 atoms): 27 to 54 s each on one H200.", "searches for lower electronic states, and single points in r²SCAN, PBEsol and RPBE, in our DFT code, 7 runs (107 to 108 atoms): 27 to 97 s each on one H200.", "a search for paths on the learned potential PET-MAD-S 1.6, 4 runs (107 atoms): 66 to 675 s each on 4 vCPUs (AMD EPYC).", "r²SCAN relaxations and elastic bands in our DFT code, for a hop into a vacancy, 4 runs (107 atoms): 15 to 50 s each on one H100.", "searches for lower electronic states, and single points in r²SCAN, PBEsol and RPBE, in our DFT code, 8 runs (107 to 108 atoms): 28 to 96 s each on one H100.", "r²SCAN relaxations in our DFT code, of a guest on the host's site, 4 runs (108 atoms): 136 to 268 s each on 8 vCPUs (AMD EPYC, Intel Xeon).", "r²SCAN relaxation of an element's crystal in our DFT code, 2 runs (1 to 2 atoms): 7 to 9 s each on 8 vCPUs (AMD EPYC).", "PBEsol relaxation of an element's crystal in our DFT code, 2 runs (1 to 2 atoms): 6 to 7 s each on 8 vCPUs (AMD EPYC).", "RPBE relaxation of an element's crystal in our DFT code, 2 runs (1 to 2 atoms): 7 to 8 s each on 8 vCPUs (AMD EPYC)."]}